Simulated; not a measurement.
{"formula": "Sr2Pd3Sb2", "space_group": "P2_1/c", "property": "orbital make-up of the electronic states", "method": {"name": "r²SCAN+rVV10, with Löwdin's projections of the states", "program": "our DFT code", "known_error": "In our tests on 61 crystals, our DFT code and VASP agreed within 0.05 eV on a centre and 1 point on a share nine times in ten, but another choice of orbitals often changes a share by 10 to 60% of itself, and typically moves a centre by 0.1 eV, or by 0.3 for an early metal's d and 0.7 for a metal's p."}, "notes": ["Our DFT code projects the states on free atoms' orbitals, made orthogonal by Löwdin's method, and our own script averages over energy, so counts and shares are approximate.", "A shell's centre is the mean energy of the middle 80% of its filled states, over all its element's atoms, and its marks are the means around their 10% and 90% points. Its count includes its share of the bonds, so a formally empty shell has one too.", "Energies are from the Fermi level, and states are counted down to −12 eV, or −17 for Sb 5s and Sb 5p. A shell may have gaps between its marks, so its centre is a mean and needn't be a level. Weight in a distant band can pull a mark far out, and the centre too.", "Densities of states are of both spins, and are converged to about 5%, except beside narrow peaks and in dips. Those at the Fermi level are averaged over about 0.1 eV, so beside a steep edge they take in its tail.", "The rest of the states lies in shells that aren't named, such as most elements' outer s, or in no orbital, as between the atoms. Most metals' empty p shells aren't projected on, so their neighbours' counts and shares take in part of that weight.", "The empty d shell of Sr is projected on for the shares, and not for the counts.", "The d shell of Sr is wide enough to take in part of the neighbours' states, so its weight at the Fermi level can be too high.", "These states are calculated without spin–orbit coupling, which would split Sb 5p."], "values": {"filled_shells": {"Pd 4d": {"electrons_per_atom": 9.5, "centre_eV": -2.86, "lower_mark_eV": -4.3, "upper_mark_eV": -1.6}, "Sb 5s": {"electrons_per_atom": 1.6, "centre_eV": -9.67, "lower_mark_eV": -10.3, "upper_mark_eV": -5.4}, "Sb 5p": {"electrons_per_atom": 4.0, "centre_eV": -2.85, "lower_mark_eV": -4.9, "upper_mark_eV": -0.6}}, "states_at_the_fermi_level_per_eV_per_atom": 0.16, "mean_states_per_eV_per_atom_in_ranges_from_the_fermi_level": {"−1.5 to 0 eV": 0.55, "−0.3 to 0 eV": 0.37, "0 to 0.3 eV": 0.21, "0 to 1.5 eV": 0.29}, "shares_at_the_fermi_level_percent": {"Sb 5p": 38, "Pd 4d": 36, "Sr 4d": 16, "Sb 5s": 2, "the rest": 8}, "states_at_the_fermi_level_per_eV_per_atom_of_its_element": {"Sr 4d": 0.09, "Pd 4d": 0.13, "Sb 5s": 0.011, "Sb 5p": 0.21}}, "structure": {"cell": {"a": 6.446, "b": 8.347, "c": 7.637, "beta": 121.11}, "sites": [["Sr", "4e", 0.1879, 0.1439, 0.4276], ["Pd", "2a", 0, 0, 0], ["Pd", "4e", 0.4898, 0.5706, 0.3352], ["Sb", "4e", 0.3044, 0.7207, 0.5419]], "relaxed_in": "r²SCAN+rVV10", "starting_structure": "a calculated one from the Alexandria database"}, "ground_state": {"method": "r²SCAN+rVV10", "program": "our DFT code", "energy_above_hull_meV_per_atom": 98, "magnetic_order": "none"}, "notes_on_the_results": {"notes": ["Within 1.5 eV of the Fermi level the density of states, per eV and atom and averaged over about 0.1 eV, is highest (0.70) at −1.20 eV. Within 1.5 eV of the Fermi level it is lowest (0.14) at +0.05 eV."]}, "run_times": {"this_property": ["Our DFT code, r²SCAN+rVV10 single point with density of states, 2 runs (14 atoms, 180 k-points, 880-point k-mesh for the density of states): 2.0 to 2.1 min each on 16 vCPUs (Intel Xeon).", "Of these, the runs added for the analysis of the shells (methods run: r²SCAN+rVV10) used 32 vCPU-minutes.", "Of these, the runs added for the analysis of the Fermi level (methods run: r²SCAN+rVV10) used 34 vCPU-minutes.", "A calculation may also rest on runs that weren't added for it."]}}